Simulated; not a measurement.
{"material": "Cu(001) on OsB₂(210) (ruthenium diboride structure)", "family": "metal films on borides", "design": {"metal": "Cu(001)", "substrate": "OsB2(210)"}, "interface": "Cu(001) on OsB₂(210) (ruthenium diboride structure)", "metal_structure": "fcc", "model": "A clean film on a clean face, at 0 K. It is strained to a common cell with at least six of its atoms to a layer, and never to a smaller one or a multiple of that, even where the two lattices match, so it usually meets the face at many different sites. The work of adhesion is the work to part them, or twice the metal's surface energy if that is less. The contact angle follows from it by the Young–Dupré equation.", "method": "r²SCAN+rVV10 with PAW at 450 eV, in the DFT code. The learned potential PET-MAD searched for the face's reconstruction and the film's placing, and DFT relaxed the lowest that it found, with the ceramic's lower half held and the film's outer layers rigid. There is no dipole correction. Each material's crystal and surface energy, and an insulator's band edges, were calculated once beforehand, and aren't among this design's timed runs.", "check_against_measurements": {"summary": "The work of adhesion was compared with published wetting, mostly read at second hand (Samsonov 1973, Passerone 2006 and 2007, and others). Nearly all is of liquid drops, whose works were divided by 0.78, the median ratio of the liquids' measured tensions to the calculated surface energies. On 18 pairs, changes were 1.21 J/m² off, against 1.36 for predicting none. All 18 were calculated to wet fully, though 13 were measured at over 90°, perhaps on oxidised faces. Each value is then twice the metal's surface energy, whatever the substrate. With one disputed pair, Cu on TiB₂, the method is no better than predicting no change. The height is unchecked. Those pairs are all on TiB₂, ZrB₂ and HfB₂, so the other borides are unchecked, as are films of Sb, Bi and compounds.", "properties": {"work of adhesion": {"bar": "missed, with an error in a change of 1.21 J/m² where at most 0.45 was allowed, and 55% of signs right where 80% were needed", "least_change_taken_as_resolved": "1.3 J/m²"}}}, "work_of_adhesion_J_per_m2": 3.08, "work_to_part_J_per_m2": 3.08, "work_to_part_before_sides_relax_J_per_m2": 3.9, "work_to_part_by_PET_MAD_J_per_m2": 2.48, "given_back_as_sides_relax_J_per_m2": {"film": 0.61, "ceramic": 0.21}, "contact_angle_degrees": 58, "metal_surface_energy_J_per_m2": 2.02, "ceramic_surface_energy_mean_of_both_faces_J_per_m2": 2.79, "first_layer_above_highest_ceramic_atom_angstrom": 1.14, "first_layer_to_nearest_ceramic_atom": {"Cu–B": {"least_angstrom": 2.01, "mean_angstrom": 2.18, "film_atoms": 12, "film_atoms_near_the_least": 11, "near_means_within_angstrom": 0.35}, "Cu–Os": {"least_angstrom": 2.43, "mean_angstrom": 2.69, "film_atoms": 12, "film_atoms_near_the_least": 10, "near_means_within_angstrom": 0.35}}, "in_the_top_angstrom_of_a_cell_of_the_bare_face": "3 B and 2 Os", "area_angstrom2": 79.6, "film_principal_strains": [0.0665, -0.0187], "angle_as_laid_between_film_shortest_in_plane_bond_and_face_shortest_repeat_degrees": 18.9, "k_mesh": [4, 3, 1], "crystals": ["OsB₂ is indexed in Pmmn, with a = 2.871 Å, b = 4.674 Å, c = 4.071 Å, as DFT relaxed it. It started from the Crystallography Open Database's entry 1510804, which PET-MAD relaxed first."], "structure_relaxed_by_PET_MAD": {"cell_angstrom": [[0.0, -8.143, 0.0], [9.779, -4.071, 0.0], [0.0, 0.0, 25.522]], "elements": ["B", "B", "Os", "Os", "B", "B", "B", "B", "Os", "Os", "B", "B", "B", "B", "Os", "Os", "B", "B", "B", "B", "Os", "Os", "B", "B", "B", "B", "Os", "Os", "B", "B", "B", "B", "Os", "Os", "B", "B", "B", "B", "Os", "Os", "B", "B", "B", "B", "Os", "Os", "B", "B", "B", "B", "Os", "Os", "B", "B", "B", "B", "Os", "Os", "B", "B", "B", "B", "Os", "Os", "B", "B", "B", "B", "Os", "Os", "B", "B", "Cu", "Cu", "Cu", "Cu", "Cu", "Cu", "Cu", "Cu", "Cu", "Cu", "Cu", "Cu", "Cu", "Cu", "Cu", "Cu", "Cu", "Cu", "Cu", "Cu", "Cu", "Cu", "Cu", "Cu", "Cu", "Cu", "Cu", "Cu", "Cu", "Cu", "Cu", "Cu", "Cu", "Cu", "Cu", "Cu", "Cu", "Cu", "Cu", "Cu", "Cu", "Cu", "Cu", "Cu", "Cu", "Cu", "Cu", "Cu"], "positions_angstrom": [[1.739, -6.596, 5.5], [1.739, -2.525, 5.5], [0.96, -4.596, 5.911], [0.96, -0.524, 5.911], [0.084, -2.508, 5.973], [0.084, -6.579, 5.973], [4.416, -5.528, 6.166], [4.416, -9.6, 6.166], [3.499, -7.491, 6.41], [3.499, -3.419, 6.41], [2.705, -5.504, 6.522], [2.705, -1.433, 6.522], [6.997, -6.61, 6.831], [6.997, -10.682, 6.831], [6.099, -4.656, 7.118], [6.099, -8.727, 7.118], [5.289, -6.652, 7.223], [5.289, -2.581, 7.223], [9.659, -5.504, 7.437], [9.659, -9.575, 7.437], [8.74, -7.497, 7.566], [8.74, -11.568, 7.566], [7.915, -5.505, 7.938], [7.915, -9.576, 7.938], [2.566, -6.662, 8.157], [2.566, -2.591, 8.157], [1.71, -4.686, 8.539], [1.71, -8.757, 8.539], [0.809, -6.654, 8.666], [0.809, -2.583, 8.666], [5.208, -5.542, 8.838], [5.208, -9.614, 8.838], [4.341, -7.51, 9.104], [4.341, -3.438, 9.104], [3.473, -5.542, 9.371], [3.473, -1.471, 9.371], [7.864, -6.672, 9.524], [7.864, -10.743, 9.524], [6.999, -4.711, 9.837], [7.0, -8.78, 9.805], [6.12, -6.676, 10.093], [6.121, -2.609, 10.073], [0.779, -5.551, 10.245], [0.76, -1.484, 10.235], [9.634, -7.523, 10.408], [9.648, -11.599, 10.416], [8.781, -5.552, 10.758], [8.796, -9.628, 10.708], [3.465, -6.673, 10.951], [3.452, -2.604, 10.95], [2.62, -4.72, 11.26], [2.58, -8.772, 11.217], [1.689, -6.686, 11.447], [1.698, -2.616, 11.414], [6.082, -5.586, 11.682], [6.087, -9.651, 11.645], [5.214, -7.573, 11.888], [5.228, -3.483, 11.858], [4.326, -5.588, 12.262], [4.329, -9.627, 12.154], [8.717, -6.694, 12.293], [8.682, -10.78, 12.264], [7.87, -4.706, 12.553], [7.878, -8.771, 12.469], [6.965, -6.714, 12.93], [6.935, -10.749, 12.857], [1.63, -5.612, 12.965], [1.607, -1.501, 12.95], [0.673, -7.571, 13.1], [0.746, -3.542, 13.023], [9.683, -5.619, 13.417], [9.642, -9.641, 13.288], [9.021, -12.777, 15.041], [8.189, -10.422, 14.687], [7.456, -7.961, 14.851], [6.779, -13.789, 14.765], [12.312, -14.542, 14.686], [12.911, -12.462, 13.698], [10.799, -9.468, 14.969], [9.841, -15.117, 15.252], [5.815, -11.568, 14.498], [15.118, -13.241, 14.262], [14.394, -10.722, 14.37], [13.143, -16.803, 13.942], [8.152, -14.484, 16.651], [7.331, -12.06, 16.522], [6.551, -9.736, 16.432], [5.763, -7.352, 16.471], [11.682, -15.971, 16.525], [10.91, -13.388, 16.505], [9.936, -11.114, 16.51], [9.02, -8.81, 16.563], [14.73, -17.212, 16.336], [14.04, -14.88, 16.365], [13.318, -12.557, 16.198], [12.55, -10.229, 16.37], [9.087, -12.814, 18.242], [8.272, -10.439, 18.242], [7.457, -8.064, 18.242], [6.642, -13.831, 18.242], [12.347, -14.171, 18.242], [11.532, -11.796, 18.242], [10.717, -9.421, 18.242], [9.902, -15.188, 18.242], [5.828, -11.456, 18.242], [14.791, -13.153, 18.242], [13.976, -10.778, 18.242], [13.162, -16.546, 18.242], [8.272, -14.51, 20.022], [7.457, -12.135, 20.022], [6.642, -9.76, 20.022], [5.828, -7.385, 20.022], [11.532, -15.867, 20.022], [10.717, -13.492, 20.022], [9.902, -11.117, 20.022], [9.087, -8.742, 20.022], [14.791, -17.224, 20.022], [13.976, -14.849, 20.022], [13.162, -12.474, 20.022], [12.347, -10.099, 20.022]]}, "structure_relaxed_by_DFT": {"cell_angstrom": [[0.0, -8.143, 0.0], [9.779, -4.071, 0.0], [0.0, 0.0, 25.522]], "elements": ["B", "B", "Os", "Os", "B", "B", "B", "B", "Os", "Os", "B", "B", "B", "B", "Os", "Os", "B", "B", "B", "B", "Os", "Os", "B", "B", "B", "B", "Os", "Os", "B", "B", "B", "B", "Os", "Os", "B", "B", "B", "B", "Os", "Os", "B", "B", "B", "B", "Os", "Os", "B", "B", "B", "B", "Os", "Os", "B", "B", "B", "B", "Os", "Os", "B", "B", "B", "B", "Os", "Os", "B", "B", "B", "B", "Os", "Os", "B", "B", "Cu", "Cu", "Cu", "Cu", "Cu", "Cu", "Cu", "Cu", "Cu", "Cu", "Cu", "Cu", "Cu", "Cu", "Cu", "Cu", "Cu", "Cu", "Cu", "Cu", "Cu", "Cu", "Cu", "Cu", "Cu", "Cu", "Cu", "Cu", "Cu", "Cu", "Cu", "Cu", "Cu", "Cu", "Cu", "Cu", "Cu", "Cu", "Cu", "Cu", "Cu", "Cu", "Cu", "Cu", "Cu", "Cu", "Cu", "Cu"], "positions_angstrom": [[1.739, -6.596, 5.5], [1.739, -2.525, 5.5], [0.96, -4.596, 5.911], [0.96, -0.524, 5.911], [0.084, -2.508, 5.973], [0.084, -6.579, 5.973], [4.416, -5.528, 6.166], [4.416, -9.6, 6.166], [3.499, -7.491, 6.41], [3.499, -3.419, 6.41], [2.705, -5.504, 6.522], [2.705, -1.433, 6.522], [6.997, -6.61, 6.831], [6.997, -10.682, 6.831], [6.099, -4.656, 7.118], [6.099, -8.727, 7.118], [5.289, -6.652, 7.223], [5.289, -2.581, 7.223], [9.659, -5.504, 7.437], [9.659, -9.575, 7.437], [8.74, -7.497, 7.566], [8.74, -11.568, 7.566], [7.915, -5.505, 7.938], [7.915, -9.576, 7.938], [2.566, -6.662, 8.157], [2.566, -2.591, 8.157], [1.71, -4.686, 8.539], [1.71, -8.757, 8.539], [0.809, -6.654, 8.666], [0.809, -2.583, 8.666], [5.208, -5.542, 8.838], [5.208, -9.614, 8.838], [4.341, -7.51, 9.104], [4.341, -3.438, 9.104], [3.473, -5.542, 9.371], [3.473, -1.471, 9.371], [7.864, -6.672, 9.524], [7.864, -10.743, 9.524], [7.005, -4.702, 9.834], [6.996, -8.771, 9.814], [6.124, -6.664, 10.081], [6.121, -2.6, 10.071], [0.773, -5.562, 10.224], [0.754, -1.498, 10.211], [9.619, -7.532, 10.384], [9.634, -11.611, 10.396], [8.783, -5.554, 10.741], [8.797, -9.633, 10.701], [3.46, -6.671, 10.941], [3.457, -2.595, 10.948], [2.621, -4.707, 11.254], [2.569, -8.762, 11.203], [1.702, -6.678, 11.428], [1.71, -2.61, 11.393], [6.068, -5.576, 11.686], [6.064, -9.634, 11.66], [5.22, -7.562, 11.87], [5.224, -3.472, 11.848], [4.339, -5.587, 12.259], [4.326, -9.623, 12.191], [8.7, -6.691, 12.294], [8.66, -10.769, 12.267], [7.877, -4.699, 12.516], [7.885, -8.754, 12.45], [6.962, -6.697, 12.899], [6.924, -10.734, 12.847], [1.612, -5.63, 12.959], [1.606, -1.517, 12.947], [0.666, -7.591, 13.038], [0.742, -3.536, 12.974], [9.69, -5.645, 13.425], [9.629, -9.66, 13.313], [9.011, -12.722, 14.991], [8.152, -10.394, 14.681], [7.406, -7.961, 14.823], [6.788, -13.774, 14.738], [12.359, -14.534, 14.649], [12.879, -12.397, 13.675], [10.802, -9.403, 14.955], [9.832, -15.09, 15.206], [5.813, -11.566, 14.475], [14.998, -13.265, 14.333], [14.399, -10.709, 14.37], [13.118, -16.823, 13.934], [8.158, -14.46, 16.608], [7.32, -12.048, 16.477], [6.561, -9.719, 16.419], [5.756, -7.338, 16.447], [11.673, -15.922, 16.494], [10.882, -13.376, 16.467], [9.933, -11.082, 16.465], [9.012, -8.78, 16.52], [14.716, -17.2, 16.298], [14.044, -14.855, 16.358], [13.267, -12.54, 16.206], [12.531, -10.198, 16.341], [9.082, -12.794, 18.182], [8.268, -10.419, 18.182], [7.453, -8.044, 18.182], [6.638, -13.812, 18.182], [12.342, -14.151, 18.182], [11.527, -11.776, 18.182], [10.712, -9.401, 18.182], [9.897, -15.169, 18.182], [5.823, -11.437, 18.182], [14.787, -13.133, 18.182], [13.972, -10.758, 18.182], [13.157, -16.526, 18.182], [8.268, -14.49, 19.962], [7.453, -12.115, 19.962], [6.638, -9.74, 19.962], [5.823, -7.365, 19.962], [11.527, -15.847, 19.962], [10.712, -13.472, 19.962], [9.897, -11.098, 19.962], [9.082, -8.722, 19.962], [14.787, -17.204, 19.962], [13.972, -14.83, 19.962], [13.157, -12.455, 19.962], [12.342, -10.08, 19.962]]}, "run_times": ["search of a film's placings with PET-MAD (120 atoms): 96 s on 16 vCPUs (Intel Xeon).", "r²SCAN+rVV10 relaxation of a slab, 5 runs (48 to 120 atoms): 77 to 1,141 s each on 16 vCPUs (AMD EPYC, Intel Xeon)."]}